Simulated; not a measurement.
{"formula": "CsPbNpTe3", "space_group": "P2_1/m", "property": "relaxed structure and formation energy", "method": {"name": "r²SCAN+rVV10", "program": "dft", "known_error": "On compounds of Pa to Cm in our tests, with or without rVV10, it missed over 50 measured formation enthalpies by 0.07 to 0.08 eV per atom and 147 volumes by 2.2% on average. Its competing phases and elements may have used any of our builds."}, "notes": ["A learned potential took the relaxation's first steps, and DFT finished it. No distortion of lower symmetry was looked for, except any that an order of spins or orbitals brings, so the crystal may be unstable against one.", "The values with spin–orbit coupling rest on a further run, with no atom moved and the spins started along c. All the others leave it out. With Pa to Cm we haven't tested the coupling's effect on the formation energy against measurement, and it can differ much between functionals and between programs.", "In our tests the cohesive energies of Th to Cm missed by up to 1 eV per atom.", "Without spin–orbit coupling, which lowers free atoms of Tl, Pb, Bi and Po, the cohesive energy is too high.", "A label such as Te1 counts that element's sites, in the structure's order.", "The formation energy is relative to bcc Cs, fcc Pb, α-Np and trigonal Te.", "Our list of phases has no other structure of this formula, so none was compared.", "A partly filled 5f shell has several states in r²SCAN, and a calculation can end in one that is up to 0.1 eV per atom above the lowest, with another gap and another ranking of the magnetic orders.", "The moments on neptunium are the spins alone, without the orbital moment, which opposes the spin and is usually as large or larger. The real moments on neptunium, and their order, may be quite different, or they may vanish.", "Neptunium has no stable isotope, so this crystal is radioactive.", "Without spin–orbit coupling, the gap in r²SCAN+rVV10 of a compound of Pb, Bi or Po can be far wider than the real one, as it is in PbTe and Bi₂Te₃.", "With spin–orbit coupling a gap in r²SCAN+rVV10 is usually too narrow, so it needn't be nearer the real one than the gap without.", "r²SCAN+rVV10 can choose the wrong magnetic order, or give one to a crystal that really has none."], "caution": "Some of these results are doubtful; see the notes after them.", "structure": {"cell": {"a": 9.829, "b": 4.555, "c": 12.105, "beta": 110.46}, "sites": [["Cs", "2e", 0.2195, 0.25, 0.2622], ["Pb", "2e", 0.1378, 0.25, 0.5508], ["Np", "2e", 0.6365, 0.25, 0.1593], ["Te", "2e", 0.1226, 0.25, 0.7892], ["Te", "2e", 0.5985, 0.25, 0.8923], ["Te", "2e", 0.6501, 0.25, 0.4289]], "relaxed_in": "r²SCAN+rVV10", "before_relaxation": {"source": "a calculated one from the Alexandria database", "space_group": "P2_1/m", "cell": {"a": 9.915, "b": 4.62, "c": 12.131, "beta": 109.26}, "sites": [["Cs", "2e", 0.22, 0.25, 0.2612], ["Pb", "2e", 0.1395, 0.25, 0.5657], ["Np", "2e", 0.6403, 0.25, 0.1545], ["Te", "2e", 0.1301, 0.25, 0.8096], ["Te", "2e", 0.5838, 0.25, 0.8878], ["Te", "2e", 0.6536, 0.25, 0.4181]]}}, "values": {"formation_energy_eV_per_atom": -1.061, "energy_above_hull_meV_per_atom": 67, "cohesive_energy_eV_per_atom": 3.78, "band_gap_eV": 0.33, "gap_is_direct": false, "least_direct_gap_eV": 0.37, "density_g_per_cm3": 6.28, "volume_Å3_per_atom": 42.31, "magnetic_order": "ferromagnetic", "kind_of_order_is_decided_in_this_method": false, "net_moment_μB_per_formula_unit": 4.0, "formation_energy_with_spin_orbit_eV_per_atom": -1.009, "band_gap_with_spin_orbit_eV": 0.0, "dimensions_of_bonding": 3, "is_polar": false, "nearest_neighbours_Å": {"Pb–Te": 2.94, "Np–Te": 3.12, "Cs–Te": 3.77}, "neighbours": {"Cs": "7 Te at 3.77 to 4.18 Å and 1 Pb at 3.85 Å", "Pb": "3 Te (1 at 2.94 and 2 at 3.04 Å) and 2 Pb at 3.42 Å [PbTe₃, with angles of 97 and 101°]", "Np": "6 Te at 3.12 to 3.22 Å [NpTe₆ octahedron]", "Te1": "1 Pb at 2.94 Å, 2 Np at 3.19 Å and 2 Cs at 3.93 Å", "Te2": "3 Np (1 at 3.12 and 2 at 3.15 Å) and 2 Cs at 3.77 Å", "Te3": "2 Pb at 3.04 Å, 1 Np at 3.22 Å and 3 Cs (1 at 4.00 and 2 at 4.18 Å)"}, "lowest_mixture_of_other_formulas": [{"formula": "CsNpTe2", "space_group": "P6_3/mmc", "share_of_atoms": 0.667, "formation_energy_eV_per_atom": -1.447, "structure_is_from": "Alexandria"}, {"formula": "PbTe", "space_group": "Fm-3m", "share_of_atoms": 0.333, "formation_energy_eV_per_atom": -0.489, "structure_is_from": "the Materials Project"}], "energy_above_that_mixture_meV_per_atom": 67}, "notes_on_the_results": {"notes": ["The hull is built from a list of measured and predicted phases of these elements, in the same method. Most of those were relaxed by a learned potential and then loosely by DFT, which in a few left the potential's cell as it was. Where a further search of such a phase's structure and magnetic order ended lower and lowers the hull, that result counts.", "Through its 3 Te, Pb shares edges with 2 Np, and corners with 2 Pb (Pb–Te–Pb 97°). Through its 6 Te, Np shares edges with 2 Pb and 4 Np. That count leaves out Cs.", "The magnetic order is undecided, since an order that lay near or below parallel spins in rougher runs has no final run on this structure.", "The band gap runs from the top of the valence bands at Γ in the majority spin to the bottom of the conduction bands at a point near k = (0.04, 0, 0.2) in the other. At their nearest, the two edges' k-points lie 0.12 Å⁻¹ apart. The least direct gap within one spin lies at the zone-boundary point k = (0, 0, 0.5). Here k is in the reciprocal axes of the conventional cell.", "With spin–orbit coupling any gap is at most 0.02 eV."]}, "run_times": {"relaxation_and_ground_state": ["The learned potential PET-OMat, first guess at the structure, which DFT may not use (12 atoms): 13 s on 4 vCPUs (AMD EPYC).", "r²SCAN+rVV10 single point (12 atoms, 18 k-points, spin-polarised): 13 min on 4 vCPUs (Intel Xeon).", "r²SCAN+rVV10 single point, 12 runs (spin-polarised): from 2.7 min (24 atoms, 50 k-points, light settings) to 51 min (24 atoms, 60 k-points, light settings) on 16 vCPUs (Intel Xeon), summing to 3.4 h.", "r²SCAN+rVV10 single point, 4 runs (24 atoms, 60 k-points, spin-polarised, light settings): 10 to 19 min each on 32 vCPUs, summing to 65 min.", "r²SCAN+rVV10 relaxation, with its SCF unconverged, 7 runs (spin-polarised): from 7.5 min (12 atoms, 72 k-points) to 65 min (24 atoms, 96 k-points) on 16 vCPUs (Intel Xeon), summing to 3.5 h.", "r²SCAN+rVV10 relaxation, 3 runs (12 atoms, spin-polarised): from 12 min (180 k-points, 5 steps) to 40 min (72 k-points, 11 steps) on 16 vCPUs (Intel Xeon), summing to 65 min.", "r²SCAN+rVV10 relaxation, 6 runs (24 atoms, spin-polarised): from 57 min (24 k-points, 7 steps) to 1.8 h (96 k-points, 2 steps) on 32 vCPUs, summing to 7.9 h.", "r²SCAN+rVV10 single point, with its SCF unconverged (24 atoms, 60 k-points, spin-polarised, light settings): 41 min on 16 vCPUs (Intel Xeon).", "r²SCAN+rVV10 single point with band energies, 3 runs (12 atoms, spin-polarised): from 11 min (30 k-points, bands at 21 k-points) to 18 min (84 k-points, bands at 16 k-points) on 16 vCPUs (Intel Xeon), summing to 43 min.", "r²SCAN+rVV10+SOC single point with band energies (12 atoms, 30 k-points, bands at 21 k-points): 26 min on 32 vCPUs (AMD EPYC).", "Together these used 452 vCPU-hours."]}}